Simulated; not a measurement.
{"formula": "SrRh2O4", "space_group": "Pmmn", "property": "surface energy and band edges", "of": {"face": "(0 0 1)", "termination": "half a plane of Rh, with Sr at 0.77 Å beneath it as cut"}, "method": {"name": "r²SCAN on a slab, with HSE06 for the band edges that are marked so", "program": "dft", "known_error": "In our tests on ten faces, ionisation energies were on average 0.4 eV off in HSE06 and 0.8 in r²SCAN, and up to 1.1 and 1.7 too low (MgO), and seven faces' affinities 0.3 and 0.4 eV off on average, and up to 0.9 and 1.2; the surface energy is untested."}, "notes": ["The band edges given are the crystal's own.", "The surface stress is rough: in our test on one face of a metal, it went from 0.8 to 1.9 N/m with the mesh and the thickness.", "The cut leaves half of one plane on each side, and a face that ends in a whole plane can have very different values.", "The cut breaks 17.2 Rh–O (2.04 to 2.08 Å) and 5.7 Sr–O (2.43 Å) bonds per nm², for the two new faces together.", "The slab is bare and stoichiometric. A learned potential (PET-OMat) chose its cut and starting positions, from which r²SCAN relaxed it, with its middle held. A reconstruction may have been missed.", "The remaining notes are on the crystal's structure and ground state.", "In our tests on compounds of Rh, Ir, Pd, Pt or Au with oxygen or a halogen, the gap in r²SCAN was typically 30 to 50% narrower than HSE06's, which may itself be too wide."], "caution": "Some of these results are doubtful; see the notes after them.", "structure": {"origin_choice": 2, "cell": {"a": 6.176, "b": 11.326, "c": 5.357}, "sites": [["Sr", "2a", 0.25, 0.25, 0.1433], ["Sr", "2b", 0.25, 0.75, 0.463], ["Rh", "4c", 0, 0, 0], ["Rh", "4e", 0.25, 0.0055, 0.502], ["O", "4e", 0.25, 0.0923, 0.8355], ["O", "4e", 0.25, 0.5861, 0.1706], ["O", "8g", 0.0039, 0.5939, 0.6658]], "relaxed_in": "r²SCAN", "starting_structure": "a calculated one from the Materials Project", "slab": {"atoms": 84, "thickness_A": 16.1, "surface_cell": {"a": 6.18, "b": 11.33, "gamma": 90.0}}}, "values": {"surface_energy_J_per_m2": 1.62, "ionisation_energy_eV": 4.18, "electron_affinity_eV": 2.47, "ionisation_energy_hse06_eV": 4.55, "electron_affinity_hse06_eV": 1.37, "work_function_eV": 4.07, "gap_at_face_eV": 0.0, "tensile_surface_stress_averaged_over_directions_N_per_m": -0.2, "outer_atoms_move_out_from_slab_middle_A": {"Rh": -0.38}}, "ground_state": {"method": "r²SCAN", "program": "dft", "energy_above_hull_meV_per_atom": 5, "magnetic_order": "none"}, "notes_on_the_results": {"notes": ["Those differ slightly, which adds to the error of any difference between the runs, and can by itself fail a check.", "Relaxing moves Rh atoms by up to 1.7 Å, so the values are of a face that has rearranged, and may no longer end as it was cut.", "The face has states of its own at the Fermi level. Moments or a larger reconstruction could open a gap and lower the energy.", "HSE06 was run on a mesh that is coarse for a slab with no gap, so its band edges are less sure.", "HSE06 changes the step in potential across the face by 0.6 eV, far more than usual, so its band edges are less sure.", "The surface stress isn't converged with thickness: a thinner slab gives -0.4 N/m.", "Another cut of this face gives 1.67 J/m².", "The remaining notes are on the crystal's structure and ground state.", "The crystal lies 5 meV per atom above another structure of this formula, one built by analogy with a form of CaRh₂O₄, in space group Pnma."]}, "run_times": {"this_property": ["The learned potential PET-OMat, first guess at the structure, which DFT may not use (28 atoms): 8 s on 4 vCPUs (Intel Xeon).", "The learned potential PET-OMat, screening and relaxations of candidate slabs, 4 runs: from 2.0 min (at most 128 atoms, 1 face) to 8.4 min (at most 128 atoms, 13 faces) on 16 vCPUs (AMD EPYC), summing to 15 min.", "r²SCAN relaxation in a fixed cell, 14 runs (cell with vacuum): from 36 s (56 atoms, 6 k-points, 6 steps) to 8.1 min (140 atoms, 8 k-points, 6 steps) on 16 vCPUs (Intel Xeon), summing to 49 min.", "r²SCAN single point, 2 runs (56 atoms, cell with vacuum): 96 s (8 k-points) and 11 min (55 k-points) on 16 vCPUs (Intel Xeon).", "r²SCAN single point (112 atoms, 55 k-points, cell with vacuum): 27 min on 32 vCPUs (Intel Xeon).", "r²SCAN single point, 17 runs: from 23 s (56 atoms, 8 k-points, cell with vacuum) to 15 min (140 atoms, 45 k-points, cell with vacuum) on 16 vCPUs, summing to 54 min.", "r²SCAN single point (28 atoms, 40 k-points): 26 s on 4 vCPUs (Intel Xeon).", "r²SCAN single point with band energies (112 atoms, 55 k-points, bands at 22 k-points, cell with vacuum): 41 min on 32 vCPUs (Intel Xeon).", "HSE06 single point with band energies (28 atoms, 24 k-points, bands at 5 k-points): 77 s on 16 vCPUs (Intel Xeon).", "r²SCAN single point with band energies, 2 runs (28 atoms, 24 k-points, bands at 1 k-point): 21 to 23 s each on 4 vCPUs (Intel Xeon).", "r²SCAN single point with band energies, 4 runs (bands at 14 k-points, cell with vacuum): from 5.0 min (84 atoms, 45 k-points) to 20 min (140 atoms, 45 k-points) on 16 vCPUs (Intel Xeon), summing to 40 min.", "HSE06 single point (56 atoms, 8 k-points, cell with vacuum): 1.7 h on 16 vCPUs (Intel Xeon).", "HSE06 single point, 4 runs (cell with vacuum): from 7.1 min (56 atoms, 8 k-points) to 25 min (84 atoms, 8 k-points) on 16 vCPUs (Intel Xeon), summing to 48 min.", "Together these used 123 vCPU-hours.", "These runs were for 5 cuts of its faces together."]}}